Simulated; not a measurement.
{"fragment": "Mo(C6H6)", "formula": "MoC6H6", "covered_by": "CN*, 5 in the cell, or 4.5 a nm²", "abbreviations": {"C6H6": "benzene, C6H6"}, "face": "Mo(110)", "about": "Part of a network of reactions for the thermal atomic layer deposition of Mo on itself. The slab was cut from the crystal at rev-vdW-DF2's lattice (a = 3.149 Å), and is 6.7 Å thick, with its lowest 50% of atoms held. In rev-vdW-DF2's tests of this slab with Cl, CO and an adatom, a finer k-mesh than the energies' moved an energy of adsorption by up to 0.03 eV (1.5%), a wider cell (where the site was the same) by 0.02 eV (0.8%), and more held layers by 0.02 eV (0.9%), where the percentages are of those energies' mean size. ", "method": "Plane-wave PAW DFT in our DFT code. rev-vdW-DF2 made the structures and vibrations, from starts that learned potentials proposed, and r²SCAN+rVV10, optB88-vdW and RPBE are single points on those structures. optB88-vdW is close kin to rev-vdW-DF2, so their agreement shows little. RPBE has no dispersion, so it binds large fragments too weakly, to the slab and to each other. A star marks what is adsorbed. Energies are electronic, with no zero-point energy unless they say so. PET-MAD ran with D3 dispersion. The slab is Mo64, with its lowest 32 atoms held, in a cell of 1.12 nm² by 25 Å, with a dipole correction. Its k-mesh is 2×2 shifted for structures and 3×3 for energies, which are extrapolated from a Gaussian smearing of 0.2 eV. Each energy had a search for lower electronic states. rev-vdW-DF2's also tested for a magnet, and the other methods have spin only where it found one. In a bond or a structure the slab's atoms are marked (s) and the layer's (l), and z is from the slab's highest atom under the layer alone. Atoms count as bonded within 1.22 times the sum of their covalent radii plus 0.1 Å, and hollows of different stacking aren't told apart. Wavenumbers are with the slab held still, so by the reduced mass the stretch of a bond to one of its atoms is too low, by up to about half where that atom is much the lighter. The layer is held still too, so the stretch of a heavy atom's bond to one of its light atoms can be several times too low. The layer's copies are spectators, and whatever the equation names is added to them. Every structure has that same count, which stay whole on the slab but are arranged anew, and its energy is taken against the layer alone, as its own search arranged it, which needn't be the lowest way. What is added can squeeze the spectators into the rest of a small cell, which can cost more than on a wide face at this coverage. Only a metal atom that is added, bare or in a complex, may bond to spectators, and not if one of its ligands is their like. Any other bond to one counts as another species, and so as another step. Whether such a layer would form, or last at a process's temperature, isn't tested here.", "the_layer_alone_in_rev-vdW-DF2": {"copies_by_their_bonds": {"C to 3 Mo; N to 3 Mo": 5}}, "known_errors": ["Against 9 binding energies of H, O and small molecules on Ru, Rh and Ir, derived from measurements, the mean absolute error was 0.33 eV (29% of the mean size) in rev-vdW-DF2, 0.49 (43%) in r²SCAN+rVV10, 0.33 (29%) in optB88-vdW and 0.29 (25%) in RPBE. In rev-vdW-DF2, all of them were too strong. RPBE's error is mostly that of NH₃ and two alkanes, which it binds too weakly or not at all. In rev-vdW-DF2, 7 differences between them of over 0.2 eV (0.61 on average) were 25% off, and 100% had the right sign. So rev-vdW-DF2 missed our pass mark (0.2 eV and 25%, with differences under 50% off and 85% right in sign). Trends between faces are barely tested. No measured case had a halogen, a precursor or a large ligand, or was on Mo or a compound.", "In all 26 whole reactions that were checked against tabulated enthalpies (of metal halides, carbonyls and RuO₄), all four methods put the way from the gaseous precursor to the film too far uphill, by a mean 1.6 to 1.9 eV a molecule (47% to 57% of the mean size). Their spread doesn't show this error, and how it's shared among the steps is unknown.", "That check is of clean faces. Among spectators only two values were checked, water's binding among O on Ru and CO's barrier to burning among O on Rh (with 0.44 of a layer, against the measured 0.5), and the mean absolute error was 0.18 eV (20% of the mean size) in rev-vdW-DF2, 0.33 (37%) in r²SCAN+rVV10, 0.18 (21%) in optB88-vdW and 0.27 (30%) in RPBE. These are too few for a pass.", "A lower arrangement may exist. A fragment that is no step's reactant has seldom had such a start.", "Of 161 random states and tops on covered faces, a search twice as long from another seed found one lower by over 0.1 eV for 29 (18%), by 1.12 eV at most, and only a higher one for 25. It found one for 1 of the 2 that had none.", "In 14 random cases with no spin in the narrower cells, VASP's r²SCAN+rVV10 gave the saddles' heights over their two ends within 0.008 eV of this program's on average (1.0% of their mean size), and 0.04 eV at worst."], "search": "The learned potential PET-MAD relaxed 72 starts, and then 48 changes to the lowest. One more had DFT's state on the clean face, held while the spectators settled. Some were set aside, as it bonded to a spectator (5 starts). Another learned potential relaxed the lowest again. DFT relaxed 6 of the proposed structures.", "reaction": "Mo(solid) + 6 CH4(g) → Mo(C6H6)* + 9 H2(g)", "its_energy_eV": {"covered": {"rev-vdW-DF2": 4.59, "r²SCAN+rVV10": 5.35, "optB88-vdW": 4.56, "RPBE": 6.39, "range": "1.83 eV, 35% of their mean size (0.79 eV without RPBE)", "signs": "agree"}, "clean": {"rev-vdW-DF2": 4.95, "r²SCAN+rVV10": 5.63, "optB88-vdW": 5.02, "RPBE": 7.16}}, "rise_from_the_clean_face_eV": {"rev-vdW-DF2": -0.36, "r²SCAN+rVV10": -0.28, "optB88-vdW": -0.46, "RPBE": -0.77, "range": "0.49 eV, 105% of their mean size (0.18 eV without RPBE)", "signs": "agree"}, "in_rev-vdW-DF2": {"bonded": "Mo to 4 Mo; Mo to a spectator's C (×2)", "bonded_on_the_clean_face": "Mo to 4 Mo; C to 1 Mo (×3); C to 3 Mo; C to 2 Mo (×2)", "bonds_to_the_slab_Å": {"Mo1–Mo(s)": [2.67, 2.83, 3.09, 3.12]}, "own_bonds_Å": {"Mo1–C2": 2.38, "Mo1–C4": 2.34, "C2–C4": 1.41, "Mo1–C6": 2.29, "C4–C6": 1.43, "Mo1–C8": 2.34, "C6–C8": 1.43, "Mo1–C10": 2.37, "C8–C10": 1.41, "Mo1–C12": 2.33, "C2–C12": 1.43, "C10–C12": 1.43}, "bader_charge_e": 0.79, "bader_charges_e": {"Mo1": 0.99, "C2": -0.1, "C4": -0.09, "C6": -0.12, "C8": -0.09, "C10": -0.1, "C12": -0.15}, "work_function_eV": {"the_layer_alone": 5.12, "with_it": 3.88}, "wavenumbers_cm-1": "56 68 79 157 174 216 331 341 342 397 422 591 592 618 759 831 842 884 921 937 957 983 998 1001 1118 1136 1139 1315 1357 1420 1429 1457 1487 3088 3092 3098 3102 3104 3119", "to_the_nearest_spectators_Å": ["Mo1–C(l) 2.07", "Mo1–C(l) 2.07", "H13–N(l) 2.64"], "structure_Å": "Mo1 0.00 0.00 1.93; C2 0.11 -1.98 3.24; H3 0.58 -2.92 2.96; C4 0.86 -0.97 3.88; H5 1.92 -1.13 4.08; C6 0.27 0.29 4.19; H7 0.86 1.08 4.65; C8 -1.12 0.48 3.93; H9 -1.58 1.44 4.16; C10 -1.88 -0.52 3.29; H11 -2.92 -0.34 3.03; C12 -1.25 -1.73 2.87; H13 -1.84 -2.52 2.40; Mo(s) 0.83 1.16 -0.32; Mo(s) 1.62 -1.51 -0.21; Mo(s) -1.97 1.03 -0.25; Mo(s) -1.01 -1.43 -0.28; C(l) 1.96 0.11 1.27; C(l) -0.58 1.87 1.26; N(l) -4.09 -3.08 1.15"}, "notes": ["Mo(C6H6)* is bound differently on the clean face (Mo to 4 Mo; C to 1 Mo (×3); C to 3 Mo; C to 2 Mo (×2)), so the two faces' values are of unlike states."], "doubts": ["Some of these results are doubtful; see the notes after them."], "notes_on_the_results": {"doubts": ["Mo(C6H6)* on the clean face has a ring that lies on the slab, and holds its Mo by only one carbon, so it's well on the way to splitting."]}, "run_times": ["a search for a fragment's layers with the learned potential PET-MAD (82 atoms): 533 s on 16 vCPUs (AMD EPYC).", "anneals by molecular dynamics, and relaxations with a learned potential, and not DFT (74 atoms): 104 s on one shared H100.", "relaxations with a learned potential, and not DFT, 2 runs (74 to 87 atoms): 1 to 3 s each on one shared H100.", "rev-vdW-DF2 relaxation of a slab in our DFT code, 11 runs (74 to 87 atoms): 49 to 760 s each on 16 vCPUs (AMD EPYC, Intel Xeon).", "rev-vdW-DF2 single point on a slab in our DFT code, with a search for lower electronic states, 4 runs (74 to 87 atoms): 26 to 939 s each on 16 vCPUs (AMD EPYC, Intel Xeon).", "a search for a fragment's poses with the learned potential PET-MAD (77 atoms): 190 s on 16 vCPUs (AMD EPYC).", "a search for a fragment's poses among spectators with the learned potential PET-MAD (87 atoms): 305 s on 16 vCPUs (AMD EPYC).", "a search for spectators' places around a held fragment with the learned potential PET-MAD (87 atoms): 162 s on 16 vCPUs (Intel Xeon).", "r²SCAN+rVV10 single point on a slab in our DFT code, with a search for lower electronic states, 2 runs (74 to 87 atoms): 176 to 206 s each on 16 vCPUs (AMD EPYC, Intel Xeon).", "optB88-vdW single point on a slab in our DFT code, with a search for lower electronic states, 2 runs (74 to 87 atoms): 46 to 82 s each on 16 vCPUs (AMD EPYC).", "RPBE single point on a slab in our DFT code, with a search for lower electronic states, 2 runs (74 to 87 atoms): 72 to 74 s each on 16 vCPUs (AMD EPYC, Intel Xeon).", "rev-vdW-DF2 force constants of an adsorbate by finite differences in our DFT code, 3 runs (87 atoms): 426 to 702 s each on 16 vCPUs (AMD EPYC, Intel Xeon)."]}